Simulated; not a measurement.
{"formula": "BaFe12O19", "space_group": "P6_3/mmc", "property": "a calculation that gave no result", "of": "relaxed structure and ground state", "method": {"name": "vdW-DF2", "program": "VASP 6.6.1", "in_general": "The crystal is relaxed with density functional theory in VASP, a plane-wave PAW code, using vdW-DF2, a nonlocal van der Waals functional, with spin. DFT starts from a learned potential's guess (PET-MAD or PET-OMat) where that lies near the starting structure, and from the starting structure too where the guess goes far. A few collinear magnetic orders are tried wherever a moment survives, and the relaxation keeps the starting symmetry unless such an order lowers it. All this is at 0 K, for perfectly ordered crystals, without zero-point energy, spin–orbit coupling or a Hubbard U. VASP gives the energies, forces and stresses, and our own optimiser moves the atoms and the cell, with the stress corrected for the finite cutoff."}, "notes": ["Its times may leave out other runs that it had begun."], "structure": {"relaxed_in": null, "starting_structure": "a measured one from the Crystallography Open Database", "before_relaxation": {"space_group": "P6_3/mmc", "cell": {"a": 5.865, "c": 23.099}, "sites": [["Ba", "2c", "1/3", "2/3", 0.25], ["Fe", "2a", 0, 0, 0], ["Fe", "2b", 0, 0, 0.25], ["Fe", "4f", "1/3", "2/3", 0.528], ["Fe", "4f", "1/3", "2/3", 0.6897], ["Fe", "12k", 0.1666, 0.3332, 0.1083], ["O", "4e", 0, 0, 0.1519], ["O", "4f", "1/3", "2/3", 0.0555], ["O", "6h", 0.812, 0.624, 0.25], ["O", "12k", 0.159, 0.318, 0.5523], ["O", "12k", 0.5, 0, 0.1493]]}}, "notes_on_the_results": {"notes": ["It was stopped before it finished."]}, "run_times": {"this_calculation": ["The learned potential PET-OMat, first guess at the structure, which DFT may not use (64 atoms): 13 s on 4 vCPUs (Intel Xeon).", "VASP, vdW-DF2 single point (64 atoms, 9 k-points, spin-polarised, light settings): 25 min on 32 vCPUs (AMD EPYC).", "The learned potential PET-OMat, finite-difference Hessian to precondition DFT's relaxation (64 atoms): 21 s on 4 vCPUs (AMD EPYC).", "VASP, vdW-DF2 relaxation, unfinished (64 atoms, 50 k-points, spin-polarised): 5.0 h on 32 vCPUs (AMD EPYC).", "Together these used 173 vCPU-hours."]}}